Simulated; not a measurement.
{"formula": "HfTi3N4", "space_group": "Pm-3m", "property": "orbital make-up of the electronic states", "method": {"name": "r²SCAN, with Löwdin's projections of the states", "program": "our DFT code", "known_error": "In our tests on 61 crystals, our DFT code and VASP agreed within 0.05 eV on a centre and 1 point on a share nine times in ten, but another choice of orbitals often changes a share by 10 to 60% of itself, and typically moves a centre by 0.1 eV, or by 0.3 for an early metal's d and 0.7 for a metal's p."}, "notes": ["Our DFT code projects the states on free atoms' orbitals, made orthogonal by Löwdin's method, and our own script averages over energy, so counts and shares are approximate.", "A shell's centre is the mean energy of the middle 80% of its filled states, over all its element's atoms, and its marks are the means around their 10% and 90% points. Its count includes its share of the bonds, so a formally empty shell has one too.", "What a shell has below the lowest energy that is counted, as in the 2s bands of N, O and F, is left out, so its count can be short.", "Energies are from the Fermi level, and states are counted down to −12 eV. A shell may have gaps between its marks, so its centre is a mean and needn't be a level. Weight in a distant band can pull a mark far out, and the centre too.", "Densities of states are of both spins, and are converged to about 5%, except beside narrow peaks and in dips. Those at the Fermi level are averaged over about 0.1 eV, so beside a steep edge they take in its tail.", "The rest of the states lies in shells that aren't named, such as most elements' outer s, or in no orbital, as between the atoms. Most metals' empty p shells aren't projected on, so their neighbours' counts and shares take in part of that weight.", "These states are calculated without spin–orbit coupling, which would split Hf 5d."], "caution": "The crystal's structure or ground state is in some doubt; see the notes after the results.", "structure": {"cell": {"a": 4.325}, "sites": [["Hf", "1a", 0, 0, 0], ["Ti", "3c", 0, 0.5, 0.5], ["N", "1b", 0.5, 0.5, 0.5], ["N", "3d", 0.5, 0, 0]], "relaxed_in": "r²SCAN", "starting_structure": "an ordered model of a disordered alloy, made by putting other elements into a structure from the Materials Project or the Crystallography Open Database and relaxing it with the learned potential PET-OMat"}, "values": {"filled_shells": {"Hf 5d": {"electrons_per_atom": 2.3, "centre_eV": -5.24, "lower_mark_eV": -7.5, "upper_mark_eV": -0.9}, "Ti 3d": {"electrons_per_atom": 2.5, "centre_eV": -3.78, "lower_mark_eV": -6.7, "upper_mark_eV": -0.3}, "N 2p": {"electrons_per_atom": 4.2, "centre_eV": -5.53, "lower_mark_eV": -7.2, "upper_mark_eV": -3.7}}, "states_at_the_fermi_level_per_eV_per_atom": 0.41, "mean_states_per_eV_per_atom_in_ranges_from_the_fermi_level": {"−1.5 to 0 eV": 0.27, "−0.3 to 0 eV": 0.39, "0 to 0.3 eV": 0.45, "0 to 1.5 eV": 0.71}, "shares_at_the_fermi_level_percent": {"Ti 3d": 77, "N 2p": 13, "Hf 5d": 8, "the rest": 2}, "states_at_the_fermi_level_per_eV_per_atom_of_its_element": {"Hf 5d": 0.28, "Ti 3d": 0.83, "N 2p": 0.1}}, "ground_state": {"method": "r²SCAN", "program": "our DFT code", "energy_above_hull_meV_per_atom": 37, "magnetic_order": "none"}, "notes_on_the_results": {"notes": ["Within 1.5 eV of the Fermi level the density of states, per eV and atom and averaged over about 0.1 eV, is highest (1.12) at the upper end of that range. Within 1.5 eV of the Fermi level it is lowest (0.14) at the lower end of that range.", "The remaining notes are on the crystal's structure and ground state.", "Another structure of this formula, one from Alexandria in space group Cmmm, lies 6 meV per atom below the crystal."]}, "run_times": {"this_property": ["Our DFT code, r²SCAN single point with density of states (8 atoms, 8×8×8 k-mesh, 15×15×15 k-mesh for the density of states): 10 s on 4 vCPUs (AMD EPYC)."]}}